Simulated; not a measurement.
{"formula": "Li2ZrF6", "space_group": "P-31m", "property": "the optical frequencies, with the atoms that move in each", "method": {"name": "lattice dynamics at Γ, starting from the crystal as relaxed in r²SCANh", "program": "our DFT code", "run_in": "r²SCANh", "as_run": ["Our DFT code calculated the vibrations at Γ by perturbation theory in r²SCANh, for the relaxed crystal."], "in_general": "The harmonic frequencies at the zone centre of the primitive cell are calculated in the ground state's own method and magnetic order, for a metal or an insulator. They leave out the longitudinal shift, anharmonicity and the rest of the zone, so they can't show that a crystal is stable. Against 15 or more crystals' measurements, r²SCAN's and HSE06's highest frequency was typically 2 or 3% off, more if soft. Our DFT code gives the force constants, or VASP the forces on displaced atoms, from which our own scripts take them. The scripts impose the crystal's symmetry and the acoustic sum rule, and find the modes."}, "notes": ["Our DFT code calculated the vibrations at Γ by perturbation theory in r²SCANh, for the relaxed crystal."], "values": {"lowest_optical_vibration_at_Γ_in_cm⁻¹": 167, "highest_vibration_at_Γ_without_the_longitudinal_shift_in_cm⁻¹": 585}, "structure": {"cell": {"a": 4.939, "c": 4.632}, "sites": [["Li", "2c", "1/3", "2/3", 0], ["Zr", "1b", 0, 0, 0.5], ["F", "6k", 0.3303, 0, 0.243]], "relaxed_in": "r²SCANh", "starting_structure": "a measured one from the Crystallography Open Database"}, "notes_on_the_results": {"notes": ["Optical vibrations at Γ in cm⁻¹, each with the element that has the largest share of its kinetic energy: 167 (69% F), 170 (×2, 100% F), 176 (×2, 76% F), 212 (90% F), 243 (×2, 92% F), 251 (×2, 100% F), 273 (100% F), 287 (90% Li), 302 (100% F), 322 (×2, 91% Li), 345 (75% Li), 392 (×2, 88% Li), 454 (×2, 72% F), 487 (×2, 89% F), 499 (53% F), 585 (100% F). In a polar crystal these are the transverse frequencies.", "Each element's frequency in cm⁻¹, if one of its atoms moved in every primitive cell, all in step, with the other atoms held, as a root mean square over sites and directions: Li 350, Zr 267 and F 320. The root mean square of all the frequencies at Γ, with the three acoustic ones as zero, is 322 cm⁻¹."]}, "run_times": {"this_calculation": ["Our DFT code, r²SCANh DFPT Γ-point phonons with their ground state (9 atoms, 5×5×5 k-mesh): 3.0 min on 16 vCPUs (AMD EPYC)."]}}